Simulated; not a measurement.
{"formula": "Zn3O(SO4)2", "space_group": "P2_1/m", "property": "quasiparticle band gap", "method": {"name": "G₀W₀ from r²SCAN with the DFT code's correction for the incomplete basis and the self-energy's off-diagonal terms, without phonons or spin–orbit coupling, but for the values that name the coupling", "program": "The DFT code, with the basis correction and the off-diagonal terms from", "known_error": "In our tests on 8 compounds of Zn, G₀W₀ from r²SCAN with the basis correction and the self-energy's diagonal alone missed 4 measured band gaps by 0.3 eV on average (by 11% in the median) and by 0.6 at worst, and was too wide in 3 and too narrow in 1. It lay from 0.13 eV below to 1.20 eV above the 4 measured optical gaps, which excitons can lower, and differed from them by 18% in the median. Spin–orbit coupling was included in those tests. This record also has the off-diagonal terms, which usually narrow the gaps of Zn's oxides. With them and with spin–orbit coupling, in 3 compounds of Zn, G₀W₀ from r²SCAN missed 3 measured band gaps by 0.2 eV on average (by 9% in the median) and by 0.3 at worst, and was too wide in 2 and too narrow in 1."}, "notes": ["For the gap with spin–orbit coupling, each band edge is moved as the coupling moves it in r²SCAN.", "Excitons absorb light below this gap: by some tens of meV in a covalent semiconductor, by up to several tenths of an eV in an oxide, and by 1 to 4 eV where molecular ions or separate groups, such as NO₂⁻ or VO₄³⁻, hold them."], "structure": {"cell": {"a": 7.397, "b": 6.651, "c": 7.934, "beta": 117.83}, "sites": [["Zn", "2a", 0, 0, 0], ["Zn", "2e", 0.1662, 0.25, 0.7778], ["Zn", "2e", 0.3743, 0.25, 0.2572], ["S", "2e", 0.5556, 0.25, 0.7143], ["S", "2e", 0.8489, 0.25, 0.3], ["O", "2e", 0.1301, 0.25, 0.008], ["O", "2e", 0.3983, 0.25, 0.5135], ["O", "2e", 0.4529, 0.25, 0.8351], ["O", "2e", 0.6333, 0.25, 0.2556], ["O", "2e", 0.9775, 0.25, 0.506], ["O", "4f", 0.1085, 0.5698, 0.7869], ["O", "4f", 0.3108, 0.5703, 0.2422]], "relaxed_in": "r²SCAN", "starting_structure": "a measured one from the Crystallography Open Database"}, "values": {"band_gap_eV": 7.01, "gap_type": "direct", "valence_top_at": "Γ", "conduction_bottom_at": "Γ", "least_direct_gap_eV": 7.01, "numerical_error_eV": 0.25, "quasiparticle_weight_at_valence_top": 0.8, "quasiparticle_weight_at_conduction_bottom": 0.86, "gap_between_the_same_states_in_r²SCAN_eV": 4.17, "gap_between_the_same_states_with_bare_exchange_eV": 15.2, "band_gap_with_spin_orbit_eV": 7.01, "least_direct_gap_with_spin_orbit_eV": 7.01}, "ground_state": {"method": "r²SCAN", "program": "dft", "energy_above_hull_meV_per_atom": 6, "band_gap_eV": 4.17, "magnetic_order": "none"}, "notes_on_the_results": {"notes": ["On 20 k-points, with the screening and the empty bands cut off at 100 eV, G₀W₀'s gap is an unconverged 6.62 eV between the two states that form the edges with the basis correction, but before the bands mix. Extrapolating the mesh, from 8 and 20 points, changes that by −0.02 eV. The DFT code's own correction for the incomplete basis, taken from two further runs on that finer mesh, one without it and one with it and with the program's own choice of bands and screening cutoff, changes it by +0.54 eV. The self-energy's off-diagonal terms, which let the bands mix, are from one more run on that mesh, and change the gap by −0.12 eV. The numerical error is about ±0.25 eV, mostly from the basis. The basis's share of that error isn't measured for this crystal, but is taken as 40% of the correction, and at least 0.25 eV. That of the mixing isn't estimated, and is left out.", "Where r²SCAN mixes Zn's filled 3d levels into the valence top, the off-diagonal terms can undo part of that and raise the top, though no second code has checked by how much.", "The weights Z, the gaps between the same states and any remark on the bands' order are for the states before they mix.", "The compact d levels of Zn converge very slowly with the basis in GW, so where they form a band edge, the gap rests on the DFT code's correction for that basis, and may be off by a few tenths of an eV. Its accuracy isn't established for Zn, where the error may be larger.", "Spin–orbit coupling changes r²SCAN's gap by under 0.02 eV.", "The quasiparticle equation is linearised, but for the off-diagonal terms' effect, which is the difference between its roots with and without them. The weights Z are from the runs without the basis correction.", "The DFT code gives the quasiparticle levels and their correction for the basis, and our own scripts extrapolate them in k-points and interpolate them onto a denser mesh of k-points."]}, "run_times": {"this_property": ["G₀W₀@r²SCAN quasiparticle energies with their ground state (28 atoms, 8 k-points, 886 bands, 100 eV screening cutoff): 42 s on 4 vCPUs (AMD EPYC).", "G₀W₀@r²SCAN quasiparticle energies with their ground state (28 atoms, 20 k-points, 886 bands, 100 eV screening cutoff): 28 s on 16 vCPUs (AMD EPYC).", "r²SCAN single point with band energies (28 atoms, 36 k-points, bands at 8 k-points): 15 s on 4 vCPUs (AMD EPYC).", "G₀W₀@r²SCAN quasiparticle energies without the basis correction, with their ground state (28 atoms, 20 k-points, 886 bands, 100 eV screening cutoff): 2.0 min on 4 vCPUs (Intel Xeon).", "G₀W₀@r²SCAN quasiparticle energies with the basis correction, with their ground state (28 atoms, 20 k-points, 553 bands, 100 eV screening cutoff): 1.8 min on 4 vCPUs (Intel Xeon).", "G₀W₀@r²SCAN quasiparticle energies with the basis correction and off-diagonal terms, with their ground state (28 atoms, 20 k-points, 553 bands, 100 eV screening cutoff): 2.9 min on 4 vCPUs (Intel Xeon).", "r²SCAN+SOC single point with band energies (28 atoms, 36 k-points, with a search for the band edges over many further k-points): 26 s on 16 vCPUs (AMD EPYC).", "Together these used 45 vCPU-minutes."]}}